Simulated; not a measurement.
{"formula": "TlHPO3", "space_group": "P2_1/c", "property": "Seebeck coefficient against doping and temperature", "of": {"carriers": "holes"}, "method": {"name": "Boltzmann equation at a constant relaxation time, on r²SCAN's bands with spin–orbit coupling", "program": "The DFT code and BoltzTraP2 26.3.1", "known_error": "In our only tests with gaps over 1 eV in r²SCAN, on three oxides and TiCoSb, whose gaps reach 2.2 eV, it fell short of all 14 measured coefficients, typically by a third. Our checks add no k-points between the lines that a note describes, so a value can occasionally be off by several times what they show, above all where many bands cross near an edge, as in a supercell."}, "notes": ["Each mass is that of one parabolic band with as many holes and the same conductivity or Seebeck coefficient.", "The values without an axis are for grains of all orientations side by side. In so low a symmetry the axes are the conductivity's principal ones, which are found anew at each doping and temperature.", "While one sign of carrier conducts, the coefficient depends on how the relaxation time changes with energy, and not on its length. The second set of values has scattering in proportion to the density of states, which in doped crystals missed measurements by more, nearly always falling short, and sometimes had the wrong sign.", "The highest power factor is sought among the dopings of 10¹⁷ to 10²¹ per cm³ that give the coefficient the carriers' own sign, and leave the Fermi level within 0.5 eV of the gap.", "Doping only moves the Fermi level in the static crystal's bands, which is crude at 10²¹ per cm³. Phonon drag and polarons are left out, and whether the crystal can be so doped or so heated isn't calculated.", "The remaining notes are on the crystal's structure and ground state.", "The gap in r²SCAN is typically 20 to 30% too narrow, by our tests.", "With spin–orbit coupling a gap in r²SCAN is usually too narrow, so it needn't be nearer the real one than the gap without."], "values": {"net_doping_per_cm3": [1e+18, 1e+19, 1e+20, 1e+21], "seebeck_coefficient_microvolt_per_K": {"300 K": [625, 427, 232, 71], "600 K": [701, 502, 305, 119], "900 K": [738, 539, 341, 146]}, "seebeck_coefficient_with_scattering_by_density_of_states_microvolt_per_K": {"300 K": [595, 398, 206, 47], "600 K": [668, 469, 272, 85], "900 K": [704, 506, 308, 113]}, "seebeck_coefficient_by_axis_microvolt_per_K": {"best conducting": {"300 K": [621, 423, 230, 75], "600 K": [707, 509, 312, 127], "900 K": [748, 549, 351, 156]}, "second": {"300 K": [628, 429, 232, 53], "600 K": [682, 483, 285, 92], "900 K": [711, 513, 314, 117]}, "third": {"300 K": [629, 432, 242, 92], "600 K": [723, 525, 328, 138], "900 K": [755, 557, 358, 157]}}, "conductivity_over_relaxation_time_1e18_per_ohm_m_s": {"300 K": [0.015, 0.15, 1.5, 14], "600 K": [0.014, 0.14, 1.4, 13], "900 K": [0.013, 0.13, 1.3, 12]}, "conductivity_over_relaxation_time_by_axis_1e18_per_ohm_m_s": {"best conducting": {"300 K": [0.022, 0.22, 2.1, 21], "600 K": [0.021, 0.21, 2.1, 20], "900 K": [0.019, 0.19, 1.9, 19]}, "second": {"300 K": [0.016, 0.16, 1.6, 13], "600 K": [0.015, 0.15, 1.4, 11], "900 K": [0.012, 0.12, 1.2, 9.4]}, "third": {"300 K": [0.0062, 0.062, 0.6, 7.2], "600 K": [0.0066, 0.066, 0.67, 7.3], "900 K": [0.0066, 0.066, 0.67, 6.6]}}, "fermi_level_below_the_valence_band_top_eV": {"300 K": [-0.13, -0.07, 0.0, 0.13], "600 K": [-0.3, -0.18, -0.06, 0.11], "900 K": [-0.5, -0.32, -0.14, 0.08]}, "conductivity_mass_in_electron_masses": {"300 K": [1.9, 1.9, 1.9, 2.0], "600 K": [2.0, 2.0, 2.0, 2.2], "900 K": [2.2, 2.2, 2.2, 2.4]}, "seebeck_mass_in_electron_masses": {"300 K": [2.8, 2.8, 2.7, 2.4], "600 K": [2.5, 2.5, 2.5, 2.2], "900 K": [2.2, 2.2, 2.2, 2.0]}, "highest_power_factor_over_relaxation_time_1e10_W_per_m_K2_s": {"300 K": 9.2, "600 K": 20, "900 K": 26}, "doping_at_that_power_factor_per_cm3": {"300 K": 3e+20, "600 K": 6e+20, "900 K": 7e+20}, "seebeck_coefficient_at_that_power_factor_microvolt_per_K": {"300 K": 148, "600 K": 163, "900 K": 181}, "gap_of_these_bands_eV": 3.55}, "structure": {"cell": {"a": 5.602, "b": 8.443, "c": 7.788, "beta": 95.3}, "sites": [["Tl", "4e", 0.0299, 0.2428, 0.0932], ["H", "4e", 0.4506, 0.6466, 0.693], ["P", "4e", 0.4789, 0.5508, 0.127], ["O", "4e", 0.2184, 0.5407, 0.1604], ["O", "4e", 0.3578, 0.5553, 0.741], ["O", "4e", 0.4075, 0.2146, 0.3706]], "relaxed_in": "r²SCAN", "starting_structure": "a calculated one from the Materials Project"}, "ground_state": {"method": "r²SCAN", "program": "dft", "energy_above_hull_meV_per_atom": 39, "magnetic_order": "none"}, "notes_on_the_results": {"notes": ["The bands have a gap of 3.55 eV, against a gap of 3.78 eV without spin–orbit coupling.", "Within 0.3 eV of their top, the valence bands have maxima at a point near k = (0, 0.27, 0) (2 valleys) and at the zone-boundary point k = (0, 0, 0.5) (one valley, 0.17 eV lower). Here k is in the reciprocal axes of the conventional cell. Valleys with a barrier of under 15 meV between them count as one. Where two bands cross, the interpolation can make the crossing look like a valley.", "The sums count the calculated bands' states within 1.2 eV of the band edges, with BoltzTraP2's limit on the Fermi function's argument (fd._FD_XMAX) set to 60. For the second set, our script finds the mean squared velocity at each energy in bins of 0.005 meV, on up to eight randomly shifted k-meshes.", "BoltzTraP2 interpolated the bands from 649 k-points that symmetry leaves distinct, and misses further points near the edges by about 1 meV. The crystal's lattice planes lie up to 8.4 Å apart, so each k-point near a band edge was put on a line of 16 across the zone, at right angles to those planes. As a check, the sums were repeated with lines of half as many, and with a Fourier series that is smoother from one line to the next, each time with other random shifts. That changes the given tables of Seebeck coefficients and conductivities by 4% or less, with a coefficient's size taken as at least 86 μV/K and at most 500."]}, "run_times": {"this_property": ["r²SCAN+SOC single point with band energies, 3 runs (24 atoms, 24 k-points): from 37 s (bands at 38 k-points) to 2.3 min (bands at 183 k-points) on 16 vCPUs (Intel Xeon), summing to 4.2 min.", "r²SCAN+SOC single point with band energies, 2 runs (24 atoms, 24 k-points): 2.4 min (bands at 167 k-points) and 3.1 min (bands at 168 k-points) on 16 vCPUs (Intel Xeon).", "BoltzTraP2, band interpolation and Boltzmann transport, 3 runs (24 atoms, 10 bands): from 18 s (649 irreducible k-points) to 25 s (452 irreducible k-points) on 4 vCPUs (Intel Xeon), summing to 64 s.", "BoltzTraP2, band interpolation and search for valleys (24 atoms, 10 bands, 320 irreducible k-points): 3 s on 4 vCPUs (AMD EPYC).", "Together these used 2.6 vCPU-hours."]}}